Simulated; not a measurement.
{"formula": "Ti6IrSn", "space_group": "Pm-3", "property": "Mössbauer parameters", "of": {"nucleus": "119Sn"}, "method": {"name": "r²SCAN", "program": "dft", "known_error": "In our tests its isomer shifts missed 27 measured ones by 0.12 mm/s on average, and its splittings were typically a quarter off, and too large for tin(II)."}, "notes": ["The parameters are for atoms at rest. Velocities are for the γ ray of 23.87 keV. The splitting has the sign of eQVzz, for the excited level's tabulated quadrupole moment Q of −132 mb (Stone, IAEA, INDC(NDS)-0833, 2021).", "The hyperfine field rests on the calculated magnetic order, leaves out its orbital and dipolar parts, and isn't given as a value. At Sb in Pd₂MnSb it was 15% too large (Phys. Rev. C 13, OSTI 7362589).", "The isomer shift is against CaSnO₃ or SnO₂, from the density at the nucleus by a straight line that is fitted to the measured shifts of 27 sites. How well it ranks similar crystals hasn't been tested.", "Spin–orbit coupling is left out, which can move the gradients at and beside Ir and Sn. In our tests it moved some heavy elements' by next to nothing, and Bi's in Bi₂Se₃ by over half.", "The gradients are those of the magnetic state, whose order, uneven filling of the orbitals or slight distortion can give a site a gradient or an asymmetry that the structure's symmetry forbids."], "caution": "The crystal's structure or ground state is in some doubt; see the notes after the results.", "values": {"sites": {"Sn": {"isomer_shift_mm_per_s": 1.59, "quadrupole_splitting_mm_per_s": -0.01, "Vzz_1e21_V_per_m2": 0.061, "asymmetry": 0, "Vzz_axis": "along ⟨111⟩", "contact_hyperfine_field_T": null}}}, "structure": {"cell": {"a": 5.106}, "sites": [["Ti", "6f", 0.2367, 0, 0.5], ["Ir", "1a", 0, 0, 0], ["Sn", "1b", 0.5, 0.5, 0.5]], "relaxed_in": "r²SCAN", "starting_structure": "a calculated one from the Open Quantum Materials Database"}, "ground_state": {"method": "r²SCAN", "program": "dft", "energy_above_hull_meV_per_atom": 36, "magnetic_order": "antiferromagnetic", "kind_of_order_is_decided_in_this_method": false}, "notes_on_the_results": {"notes": ["At Sn the calculation gives a contact hyperfine field of zero.", "By Löwdin's projections, Sn's valence shell holds 1.36 s and 3.45 p electrons, of which the p orbital along the axis of Vzz holds 1.15 electrons, and the two across it 1.15 each on average. These counts move charge from anions to cations, so they compare only between sites with like neighbours, and to about 0.03 electron. In our tests an imbalance of under 0.2 electron followed the gradient poorly. In a few test crystals an s electron was worth about +3.6 mm/s of shift, and a p electron −0.4.", "The structure's symmetry would allow no gradient at Sn, but the magnetic order, or a distortion too slight to be shown, breaks that symmetry.", "The remaining notes are on the crystal's structure and ground state.", "The magnetic order is undecided, since the lowest states are too close to rank with confidence. DFT often gives a metal weak moments that the real one lacks, so this one's may not be real."]}, "run_times": {"this_property": ["r²SCAN single point with electric field gradients, 2 runs (16 atoms, spin-polarised): 38 s (7×7×7 k-mesh) and 53 s (9×9×9 k-mesh) on 16 vCPUs (AMD EPYC).", "r²SCAN single point (16 atoms, 7×7×7 k-mesh, spin-polarised): 41 s on 16 vCPUs (AMD EPYC).", "Together these used 35 vCPU-minutes."]}}